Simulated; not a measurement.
{"formula": "YAu6In", "space_group": "C2/m", "property": "orbital make-up of the electronic states", "method": {"name": "r²SCAN, with Löwdin's projections of the states", "program": "our DFT code", "known_error": "In our tests on 61 crystals, our DFT code and VASP agreed within 0.05 eV on a centre and 1 point on a share nine times in ten, but another choice of orbitals often changes a share by 10 to 60% of itself, and typically moves a centre by 0.1 eV, or by 0.3 for an early metal's d and 0.7 for a metal's p."}, "notes": ["Our DFT code projects the states on free atoms' orbitals, made orthogonal by Löwdin's method, and our own script averages over energy, so counts and shares are approximate.", "A shell's centre is the mean energy of the middle 80% of its filled states, over all its element's atoms, and its marks are the means around their 10% and 90% points. Its count includes its share of the bonds, so a formally empty shell has one too.", "Energies are from the Fermi level, and states are counted down to −12 eV, or −17 for Y 4d, In 5s and In 5p. A shell may have gaps between its marks, so its centre is a mean and needn't be a level. Weight in a distant band can pull a mark far out, and the centre too.", "Densities of states are of both spins, and are converged to about 5%, except beside narrow peaks and in dips. Those at the Fermi level are averaged over about 0.1 eV, so beside a steep edge they take in its tail.", "The rest of the states lies in shells that aren't named, such as most elements' outer s, or in no orbital, as between the atoms. Most metals' empty p shells aren't projected on, so their neighbours' counts and shares take in part of that weight.", "The d shell of Y is wide enough to take in part of the neighbours' states, so its weight in the filled states and at the Fermi level can be too high.", "These states are calculated without spin–orbit coupling, which would split Au 5d and In 5p."], "values": {"filled_shells": {"Y 4d": {"electrons_per_atom": 2.3, "centre_eV": -3.31, "lower_mark_eV": -6.4, "upper_mark_eV": -0.4}, "Au 5d": {"electrons_per_atom": 9.7, "centre_eV": -4.63, "lower_mark_eV": -6.2, "upper_mark_eV": -3.0}, "In 5s": {"electrons_per_atom": 1.4, "centre_eV": -5.98, "lower_mark_eV": -9.0, "upper_mark_eV": -0.9}, "In 5p": {"electrons_per_atom": 2.5, "centre_eV": -4.01, "lower_mark_eV": -7.2, "upper_mark_eV": -0.5}}, "states_at_the_fermi_level_per_eV_per_atom": 0.32, "mean_states_per_eV_per_atom_in_ranges_from_the_fermi_level": {"−1.5 to 0 eV": 0.35, "−0.3 to 0 eV": 0.36, "0 to 0.3 eV": 0.28, "0 to 1.5 eV": 0.3}, "shares_at_the_fermi_level_percent": {"Y 4d": 25, "Au 5d": 18, "In 5p": 17, "In 5s": 5, "the rest": 36}, "states_at_the_fermi_level_per_eV_per_atom_of_its_element": {"Y 4d": 0.63, "Au 5d": 0.075, "In 5s": 0.12, "In 5p": 0.44}}, "structure": {"cell": {"a": 9.369, "b": 4.406, "c": 8.225, "beta": 115.84}, "sites": [["Y", "2a", 0, 0, 0], ["Au", "4i", 0.2457, 0, 0.3815], ["Au", "4i", 0.2578, 0, 0.8691], ["Au", "4i", 0.4872, 0, 0.2486], ["In", "2c", 0, 0, 0.5]], "relaxed_in": "r²SCAN", "starting_structure": "a calculated one from the Alexandria database"}, "ground_state": {"method": "r²SCAN", "program": "our DFT code", "energy_above_hull_meV_per_atom": 29, "magnetic_order": "none"}, "notes_on_the_results": {"notes": ["Within 1.5 eV of the Fermi level the density of states, per eV and atom and averaged over about 0.1 eV, is highest (0.40) at −0.35 eV. Within 1.5 eV of the Fermi level it is lowest (0.23) at +0.40 eV."]}, "run_times": {"this_property": ["Our DFT code, r²SCAN single point with density of states (8 atoms, 9×9×9 k-mesh, 17×17×17 k-mesh for the density of states): 69 s on 16 vCPUs (AMD EPYC)."]}}